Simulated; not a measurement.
{"formula": "CsAgPb2F8", "space_group": "P2/m", "property": "relaxed structure and formation energy", "method": {"name": "r²SCAN", "program": "dft", "known_error": "On oxides and halides in our tests, it missed measured formation enthalpies by 0.07 eV per atom and volumes by 1% on average. Its competing phases and elements may have used any of our builds. Put on one zero, their energies agreed within 0.13 meV per atom in nine of ten, but about one magnetic run in fifty ended in another state."}, "notes": ["The values with spin–orbit coupling rest on a further run, with no atom moved and the spins started along c. All the others leave it out. In our tests on four compounds of Pb, formation energies lay 0.12 eV per atom below measured enthalpies on average without the coupling, and 0.03 below with it.", "The hull is built from a list of measured and predicted phases of these elements, in the same method. Most of those were relaxed by a learned potential and then loosely by DFT, which in a few left the potential's cell as it was.", "In our tests the cohesive energies of 22 transition metals missed by 0.4 eV per atom on average, and a compound carries its elements' errors in proportion.", "Without spin–orbit coupling, which lowers free atoms of Tl, Pb, Bi and Po, the cohesive energy is too high.", "The states at the Fermi level are averaged over about 0.1 eV.", "A label such as F1 counts that element's sites, in the structure's order.", "The formation energy is relative to bcc Cs, fcc Ag, fcc Pb and F₂ molecules.", "Our list of phases has no other structure of this formula, so none was compared.", "Without a U, r²SCAN can turn an insulating oxide or halide with moments into a metal.", "r²SCAN can give a metal moments that are too large, or that the real one lacks, and can choose the wrong order."], "values": {"formation_energy_eV_per_atom": -2.198, "energy_above_hull_meV_per_atom": 99, "cohesive_energy_eV_per_atom": 3.55, "band_gap_eV": 0.0, "states_at_fermi_level_per_eV_per_atom": 0.16, "unenhanced_sommerfeld_coefficient_mJ_per_K2_per_mol_of_atoms": 0.37, "density_g_per_cm3": 5.43, "volume_Å3_per_atom": 20.57, "magnetic_order": "antiferromagnetic", "kind_of_order_is_decided_in_this_method": true, "net_moment_μB_per_formula_unit": 0.0, "formation_energy_with_spin_orbit_eV_per_atom": -2.139, "band_gap_with_spin_orbit_eV": 0.0, "states_at_fermi_level_with_spin_orbit_per_eV_per_atom": 0.16, "dimensions_of_bonding": 3, "is_polar": false, "nearest_neighbours_Å": {"Ag–F": 2.05, "Pb–F": 2.28, "Cs–F": 3.08}, "neighbours": {"Cs": "10 F (4 at 3.08, 4 at 3.15 and 2 at 3.36 Å)", "Ag": "4 F (2 at 2.05 and 2 at 2.10 Å) [AgF₄ square, angles 85 to 95°]", "Pb": "7 F (6 at 2.28 to 2.42 and 1 at 2.74 Å)", "F1": "2 Pb at 2.28 Å (170° apart) and 1 Cs at 3.36 Å", "F2": "1 Ag at 2.05 Å, 1 Pb at 2.42 Å (Ag–F–Pb 111°) and 2 Cs at 3.08 Å", "F3": "1 Ag at 2.10 Å and 2 Pb at 2.39 and 2.74 Å", "F4": "2 Pb at 2.30 and 2.35 Å (111° apart) and 2 Cs at 3.15 Å"}, "shortest_distances_of_other_pairs_Å": {"Ag–Pb": 3.7, "Pb–Pb": 3.82}, "lowest_mixture_of_other_formulas": [{"formula": "AgPbF4", "space_group": "I4/mcm", "share_of_atoms": 0.5, "formation_energy_eV_per_atom": -1.962, "structure_is_from": "Alexandria"}, {"formula": "Cs2PbF6", "space_group": "P-3m1", "share_of_atoms": 0.375, "formation_energy_eV_per_atom": -2.656, "structure_is_by_analogy": true}, {"formula": "PbF2", "space_group": "Fm-3m", "share_of_atoms": 0.125, "formation_energy_eV_per_atom": -2.557, "structure_is_from": "the Materials Project"}], "energy_above_that_mixture_meV_per_atom": 99}, "structure": {"cell": {"a": 6.896, "b": 4.546, "c": 7.874, "beta": 90.56}, "sites": [["Cs", "1a", 0, 0, 0], ["Ag", "1f", 0, 0.5, 0.5], ["Pb", "2n", 0.4418, 0.5, 0.237], ["F", "2m", 0.4137, 0, 0.2299], ["F", "2n", 0.091, 0.5, 0.2524], ["F", "2n", 0.2975, 0.5, 0.56], ["F", "2n", 0.3131, 0.5, 0.9597]], "relaxed_in": "r²SCAN", "before_relaxation": {"source": "a calculated one from the Alexandria database", "space_group": "P-1", "cell": {"a": 4.572, "b": 6.8, "c": 8.427, "alpha": 87.72, "beta": 74.68, "gamma": 89.45}, "sites": [["Cs", "1a", 0, 0, 0], ["Ag", "1f", 0.5, 0, 0.5], ["Pb", "2i", 0.4036, 0.5414, 0.2317], ["F", "2i", 0.0876, 0.431, 0.7926], ["F", "2i", 0.3799, 0.8793, 0.2994], ["F", "2i", 0.4005, 0.2832, 0.4201], ["F", "2i", 0.4791, 0.3003, 0.0332]]}}, "notes_on_the_results": {"notes": ["DFT reaches this structure both by itself and after a learned potential has taken the relaxation's first steps. No distortion of lower symmetry was looked for, except any that an order of spins or orbitals brings, so the crystal may be unstable against one.", "The crystal's relaxation began in space group P-1 with 12 atoms in the primitive cell, and ended within 0.03 Å of the higher symmetry of space group P2/m.", "Through its 4 F, Ag shares edges with 2 Pb, and corners with 2 Pb. Through its 7 F, Pb shares edges with 1 Ag and 2 Pb, and corners with 1 Ag and 2 Pb. That count leaves out Cs."]}, "run_times": {"relaxation_and_ground_state": ["The learned potential PET-MAD, first guess at the structure, which DFT may not use (12 atoms): 13 s on 4 vCPUs (AMD EPYC).", "r²SCAN single point, 3 runs (12 atoms): from 24 s (84 k-points, light settings) to 34 s (40 k-points, spin-polarised) on 4 vCPUs (Intel Xeon), summing to 87 s.", "r²SCAN single point, 21 runs (spin-polarised, light settings): from 10 s (12 atoms, 90 k-points) to 47 s (24 atoms, 48 k-points) on 16 vCPUs (Intel Xeon), summing to 6.4 min.", "r²SCAN relaxation, 11 runs: from 11 s (12 atoms, 60 k-points, spin-polarised, 2 steps) to 70 s (24 atoms, 192 k-points, spin-polarised, 2 steps) on 16 vCPUs (Intel Xeon), summing to 9.0 min.", "r²SCAN single point with band energies (24 atoms, 192 k-points, bands at 256 k-points, spin-polarised): 3.8 min on 16 vCPUs (Intel Xeon).", "r²SCAN single point with density of states (24 atoms, 48 k-points, 384-point k-mesh for the density of states, spin-polarised): 1.7 min on 16 vCPUs (Intel Xeon).", "r²SCAN+SOC single point with density of states (24 atoms, 48 k-points, 384-point k-mesh for the density of states): 6.1 min on 16 vCPUs (Intel Xeon).", "Together these used 7.3 vCPU-hours."]}}